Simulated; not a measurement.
{"title": "HF breaking the last Si–N back bond of (*NH)SiF₂(CH₃), on α-cristobalite SiO₂(101) with 4.9 single silanols per nm²", "sort": "cleavage of the last back bond", "process": "chemical etching, by neutral molecules or atoms in a vacuum, with no ions, light or solvent", "equation": "(*NH)SiF₂(CH₃) + HF(g) → *NH₂ + SiF₃(CH₃)(g)", "notation": "A star marks an atom that is bound to the rest of the solid, a dot a dangling bond, and (g) one molecule or atom in the gas.", "surface": "α-cristobalite SiO₂(101) with 4.9 single silanols per nm². In place of one OH, a further Si atom with CH₃, F and F was bound to the surface through NH.", "molecules": ["HF, hydrogen fluoride"], "series": [{"series": "A molecule breaks one of a surface atom's bonds (the proton's relay: none; the surface: α-cristobalite SiO₂(101) with 4.9 single silanols per nm²; the site: 1; the bond: to *NH (a back bond); the atom's end groups: F₂(CH₃); the atom's bonds to the solid: 1; the added atom: Si through NH)", "what_changes": "the etchant", "here": "HF"}, {"series": "A molecule breaks one of a surface atom's bonds (the etchant: HF; the surface: α-cristobalite SiO₂(101) with 4.9 single silanols per nm²; the site: 1; the bond: to *NH (a back bond); the atom's end groups: F₂(CH₃); the atom's bonds to the solid: 1; the added atom: Si through NH)", "what_changes": "the proton's relay", "here": "none"}, {"series": "A molecule breaks one of a surface atom's bonds (the etchant: HF; the proton's relay: none; the surface: α-cristobalite SiO₂(101) with 4.9 single silanols per nm²; the site: 1; the bond: to *NH (a back bond); the atom's bonds to the solid: 1; the added atom: Si through NH)", "what_changes": "the atom's end groups", "here": "F₂(CH₃)"}], "method": {"slab": "The slab was cut from the bulk crystal, with two sheets of tetrahedra. Its lowest layers are held at the bulk's places, and their cut bonds are capped with H. Its top was annealed with the learned potential PET-MAD-S 1.6, and r²SCAN+rVV10 then chose among several forms. For this record DFT relaxed all but the 40 held atoms of the slab's 119 (Si₃₃CH₁₉NO₆₃F₂), in a periodic cell of 12.86 by 12.86 Å at 99° (1.63 nm²) that is 25 Å high. The cell's sides and the held atoms' places were set beforehand, with our DFT code, another plane-wave PAW code.", "dft": "Plane-wave PAW DFT in VASP 6.6.1, with a cutoff of 500 eV, the Γ point alone, Gaussian smearing of 0.01 eV and a dipole correction. Each gas is one molecule in a box, at the same cutoff. The PAW datasets are VASP's C_GW_new, F_GW_new, H_GW, N_GW_new, O_GW_new and Si, whose projectors are applied in real space on slabs. Structures were converged on r²SCAN+rVV10's own forces, to 0.03 eV/Å unless a doubt says otherwise, by our optimiser, in which a learned potential only chooses the next point. A few later relaxations took BFGS steps instead. Each energy is then a single point from a fresh start, with its total moment held at a whole number. Where a closed shell on a slab had orbitals that polarise easily, or a narrow gap, a start with opposed moments was tried too, and a triplet if that won, if the gap was narrow or, in r²SCAN+rVV10, if one atom had filled and empty levels close together. A molecule with a small gap was tried at other total moments. Other methods began from r²SCAN+rVV10's moments, and on a slab kept an open shell's total. The lowest state is given, and that search can miss a lower one. The values in HSE06-D3(BJ), rev-vdW-DF2 and RPBE are such single points on r²SCAN+rVV10's structures, and not those methods' own minima or saddles. RPBE has no dispersion term, so can put a state that dispersion binds, as it does a large adsorbed molecule, far too high. Short launches in RPBE start each run, seed its spins, and print the charges of r²SCAN+rVV10's orbitals, which they then hold still. Their energies and forces, of which VASP can warn, aren't used. HSE06's exact exchange is on VASP's coarser grid (PRECFOCK = Fast), which by an estimate puts about 1% of such cases off by 0.02 to 0.05 eV, or over 10% of a small value.", "search": "Paths were searched with the potential PET-MAD (PET-MAD-S 1.6, learned from r²SCAN without spin), with D3(BJ) added. From 1 choice of reacting atoms it relaxed 170 poses with the bonds half made, tried to climb from 20 of them to saddles, and drove the bonds from 16 other starts, and found 31 paths, repeats included. 6 of the lowest paths were then tried in DFT. The record gives one that runs downhill from the gas if there is one, and otherwise the lowest, preferring those without side reactions. Each saddle has a negative curvature in DFT, and was followed down on both sides. A lower path, or another reaction altogether, may exist. Any barrier between the gas and the path's start wasn't searched for in DFT. Beside those counts, a second search from 31 new starts, with another learned potential, offered DFT two further paths. The lowest product was also sought by a second search, from new starts. Adsorbed forms were then sought again, by 268 relaxations on PET-MAD, this time also keeping those in which a proton passes to a base. DFT relaxed none of the new forms. DFT also relaxed an adsorbed form that was built from a like step's. That gave the adsorbed complex. That further search for adsorbed forms also began on N and O atoms within 5.8 Å of the reacting atom, as it did in only a few like steps.", "clusters": "A value “on a cluster” is the slab's in HSE06-D3(BJ), plus the named method's less HSE06-D3(BJ)'s on CH8F3NSi2, which is cut from each structure around the reacting atoms, with H on its 3 cut bonds. A gas is its own cluster. Those runs are PySCF's, all-electron and scalar-relativistic (X2C), with density fitting and no counterpoise correction. The functionals are in x2c-TZVPPall with added diffuse functions, and the VV10 and rVV10 terms are evaluated on densities that were converged without them. CCSD(T) is on restricted Hartree–Fock orbitals in x2c-TZVPPall, with a frozen core, and without the empty natural orbitals that MP2 and HSE06 hardly fill. MP2 adds those orbitals and the step to x2c-QZVPPall with diffuse functions, without extrapolating. Whatever the cluster leaves out, such as most of a molecule's binding by dispersion, stays the hybrid's. As a test of the cut, the change from r²SCAN+rVV10 to HSE06-D3(BJ) in the reaction energy differs by 0.00 eV between cluster and slab, or 1% of that value. In six steps of deposition, ωB97M-V's values on a cluster lay a mean 0.07 eV (6%) from its values on the whole slab in our DFT code, mostly binding more, and 0.19 eV (25%) for one adsorption.", "zero_point_terms": "They are harmonic, from the vibrations of 12 atoms at and around the reacting bonds, with all the others held. DFT's are from central differences of 0.03 Å, which soften the turning of an X–H, so that a free H₂'s or HF's reads up to about 200i cm⁻¹. "}, "known_errors": ["Where 17 saddles from the same search were set against experiments, mostly for small molecules on silicon and metals, r²SCAN+rVV10's energy from the gas was off by 0.38 eV on average (70% of their mean size), and too low in 16. Against seven measured activation energies of eliminations from silanes, halodisilanes and germanes in the gas, r²SCAN+rVV10 with zero-point terms was off by 0.18 eV on average (8%), and missed our mark on the changes between like reactions (0.28 eV off, or about 100% of their mean size). On those molecules ωB97M-V (7%) and CCSD(T) (5%) met our marks. The highest step of one atom's removal didn't predict the measured activation energies of eight whole etches of Si and SiO₂, and missed our mark. Three of those, all by halogens or their atoms, had a stage for which no path to a stable product was found, and the other five were off by 0.8 eV on average (about 80%). These checks, and any counts of repeated searches, are from calculations in our DFT code, another code. The quickest 26 of 28 steps that were searched afresh in both codes had the same sort of outcome, though in one a search found only a part of the path. Their r²SCAN+rVV10 barriers and other energies differed by a mean 0.018 eV (under 2%), and by at most 0.05 eV but for two reaction energies (0.13 and 0.28 eV), whose searches probably found different products. The other 2 weren't compared.", "In a random 44 steps with a whole barrier, a harder search from another seed moved that by a mean 0.04 eV (3%), and lowered no highest saddle by over 0.05 eV, but in two it found only a barrier 0.3 or 0.5 eV (5 or 48%) higher. Of eight with a partial or stray path, it lowered one by 1.05 eV (75% of those barriers' mean). Of 11 with no barrier, it gave a saddle in one. ", "Energies are electronic ones, extrapolated to no smearing, with no zero-point, thermal or entropy terms and no spin–orbit coupling. They hold for this slab and coverage, and the slab's size wasn't varied for this case.", "A lower adsorbed form may still lie nearby. "], "reacting_bonds": {"mechanism_searched": "The reacting Si atom gains F, and the N atom from which it parts gains H.", "site_and_mechanism": "directly", "bonds_to_form": ["Si112–F120", "N111–H121"], "bonds_to_break": ["F120–H121", "Si112–N111"]}, "outcome": "Two saddles were found on the path.", "values": [{"quantity": "barrier", "definition": "The energy of saddle 1 less that of the adsorbed complex. It's the path's largest rise from a minimum to a later saddle. The path itself starts 0.29 eV above the latter, and no barrier between those two was calculated.", "eV": {"r²SCAN+rVV10": 0.76, "CCSD(T) on a cluster": null, "HSE06-D3(BJ)": 0.84, "rev-vdW-DF2": 0.71, "RPBE": 0.79, "ωB97M-V on a cluster": null}, "agreement": "The slab's 3 methods with dispersion span 0.13 eV, or 17% of r²SCAN+rVV10's value.", "zero_point_term_to_add_eV": {"r²SCAN+rVV10": 0.03}}, {"quantity": "saddle's energy from the gas", "definition": "The energy of saddle 1 less that of the reactants apart. It's negative where the saddle lies below the gas's level.", "eV": {"r²SCAN+rVV10": -0.03, "CCSD(T) on a cluster": 0.17, "HSE06-D3(BJ)": 0.07, "rev-vdW-DF2": -0.03, "RPBE": 0.39, "ωB97M-V on a cluster": 0.05}, "agreement": "The slab's 3 methods with dispersion lie on both sides of zero, and span 0.10 eV.", "zero_point_term_to_add_eV": {"r²SCAN+rVV10": 0.13}}, {"quantity": "reverse barrier", "definition": "The energy of saddle 1 less that of the path's end. It's the largest such rise on the way back from the path's end.", "eV": {"r²SCAN+rVV10": 0.99, "CCSD(T) on a cluster": 1.14, "HSE06-D3(BJ)": 1.01, "rev-vdW-DF2": 0.91, "RPBE": 1.19, "ωB97M-V on a cluster": 1.03}, "agreement": "The slab's 3 methods with dispersion span 0.10 eV, or 10% of r²SCAN+rVV10's value.", "zero_point_term_to_add_eV": {"r²SCAN+rVV10": 0.04}}, {"quantity": "adsorption energy", "definition": "The energy of the adsorbed complex less that of the reactants apart. It's negative where the gas binds, before it reacts. Only places near the reacting sites were searched.", "eV": {"r²SCAN+rVV10": -0.79, "CCSD(T) on a cluster": null, "HSE06-D3(BJ)": -0.77, "rev-vdW-DF2": -0.74, "RPBE": -0.4, "ωB97M-V on a cluster": null}, "agreement": "The slab's 3 methods with dispersion agree on the sign, and span 0.05 eV, or 6% of r²SCAN+rVV10's value. RPBE, without dispersion, has the same sign as r²SCAN+rVV10.", "zero_point_term_to_add_eV": {"r²SCAN+rVV10": 0.09}}, {"quantity": "reaction energy", "definition": "The energy of the products apart less that of the reactants apart. It's negative where the step releases energy. The surface after was relaxed from this path's end, and may not be in its lowest form.", "eV": {"r²SCAN+rVV10": -0.53, "CCSD(T) on a cluster": -0.48, "HSE06-D3(BJ)": -0.43, "rev-vdW-DF2": -0.5, "RPBE": -0.85, "ωB97M-V on a cluster": -0.48}, "agreement": "The slab's 3 methods with dispersion agree on the sign, and span 0.10 eV, or 19% of r²SCAN+rVV10's value. RPBE, without dispersion, has the same sign as r²SCAN+rVV10.", "zero_point_term_to_add_eV": {"r²SCAN+rVV10": 0.07}}, {"quantity": "reaction energy to the lowest product found", "definition": "The same equation's energy, to the lowest product of a separate search over sites and conformers, which a learned potential proposed and DFT relaxed. No path to that product was calculated. This case's series take this value. Its route or site: directly. In it N111 is bonded to H121, H119 and Si81; H121 is bonded to N111.", "eV": {"r²SCAN+rVV10": -0.64, "HSE06-D3(BJ)": -0.54, "rev-vdW-DF2": -0.64, "RPBE": -0.89}, "agreement": "The slab's 3 methods with dispersion agree on the sign, and span 0.10 eV, or 16% of r²SCAN+rVV10's value. RPBE, without dispersion, has the same sign as r²SCAN+rVV10."}, {"quantity": "reaction energy before anything leaves", "definition": "The energy of the path's end less that of the reactants apart.", "eV": {"r²SCAN+rVV10": -1.02, "CCSD(T) on a cluster": -0.97, "HSE06-D3(BJ)": -0.94, "rev-vdW-DF2": -0.94, "RPBE": -0.79, "ωB97M-V on a cluster": -0.99}, "agreement": "The slab's 3 methods with dispersion agree on the sign, and span 0.08 eV, or 8% of r²SCAN+rVV10's value. RPBE, without dispersion, has the same sign as r²SCAN+rVV10.", "zero_point_term_to_add_eV": {"r²SCAN+rVV10": 0.09}}, {"quantity": "desorption energy of what leaves", "definition": "The energy of the products apart less that of the path's end. It includes the surface's relaxation afterwards, and no barrier to it was searched for.", "eV": {"r²SCAN+rVV10": 0.49, "CCSD(T) on a cluster": 0.49, "HSE06-D3(BJ)": 0.51, "rev-vdW-DF2": 0.43, "RPBE": -0.06, "ωB97M-V on a cluster": 0.51}, "agreement": "The slab's 3 methods with dispersion agree on the sign, and span 0.08 eV, or 16% of r²SCAN+rVV10's value. RPBE, without dispersion, has the opposite sign to r²SCAN+rVV10.", "zero_point_term_to_add_eV": {"r²SCAN+rVV10": -0.02}}], "rate_constants": {"about": "log₁₀ of rates in s⁻¹ over one saddle at one site, by harmonic transition-state theory. Each takes its method's energies, and r²SCAN+rVV10's quantum vibrations of the atoms that the zero-point terms cover, with those under 50 cm⁻¹ raised to that. The spread is that of the methods with dispersion. It isn't the whole error, since tunnelling, other paths, anharmonic motion and the other atoms' entropy are left out. None is given where a barrier is too low for the theory, or from a molecule that the method binds by under 3kT. They haven't been checked against measurements, and aren't rates of growth or etching.", "tables": [{"of": "From the gas over saddle 1. It's for a free site and an ideal gas at 1 Torr, and holds while adsorbed molecules mostly desorb again. None is given where they would mostly fill the site.", "rates": [{"celsius": 250, "log10_per_second": {"r²SCAN+rVV10": 1.3, "CCSD(T) on a cluster": -0.6, "HSE06-D3(BJ)": 0.4, "rev-vdW-DF2": 1.3, "RPBE": -2.8, "ωB97M-V on a cluster": 0.6}, "spread_in_decades": 1.9}, {"celsius": 600, "log10_per_second": {"r²SCAN+rVV10": 1.5, "CCSD(T) on a cluster": 0.4, "HSE06-D3(BJ)": 1.0, "rev-vdW-DF2": 1.5, "RPBE": -0.9, "ωB97M-V on a cluster": 1.1}, "spread_in_decades": 1.1}]}, {"of": "From the adsorbed complex over saddle 1. The molecule can desorb instead, so this doesn't rank gases by how readily they react.", "rates": [{"celsius": 25, "log10_per_second": {"r²SCAN+rVV10": -0.9, "HSE06-D3(BJ)": -2.2, "rev-vdW-DF2": -0.1, "RPBE": -1.5}, "spread_in_decades": 2.1}, {"celsius": 250, "log10_per_second": {"r²SCAN+rVV10": 4.9, "HSE06-D3(BJ)": 4.1, "rev-vdW-DF2": 5.3, "RPBE": 4.6}, "spread_in_decades": 1.2}, {"celsius": 600, "log10_per_second": {"r²SCAN+rVV10": 7.9, "HSE06-D3(BJ)": 7.5, "rev-vdW-DF2": 8.2, "RPBE": 7.8}, "spread_in_decades": 0.7}]}, {"of": "Backwards from the path's end over saddle 1. The molecule can desorb instead, so this doesn't rank gases by how readily they react.", "rates": [{"celsius": 25, "log10_per_second": {"r²SCAN+rVV10": -6.2, "CCSD(T) on a cluster": -8.8, "HSE06-D3(BJ)": -6.5, "rev-vdW-DF2": -4.8, "RPBE": null, "ωB97M-V on a cluster": -6.9}, "spread_in_decades": 4.0}, {"celsius": 250, "log10_per_second": {"r²SCAN+rVV10": 1.0, "CCSD(T) on a cluster": -0.4, "HSE06-D3(BJ)": 0.9, "rev-vdW-DF2": 1.8, "RPBE": null, "ωB97M-V on a cluster": 0.6}, "spread_in_decades": 2.2}, {"celsius": 600, "log10_per_second": {"r²SCAN+rVV10": 4.8, "CCSD(T) on a cluster": 3.9, "HSE06-D3(BJ)": 4.7, "rev-vdW-DF2": 5.3, "RPBE": null, "ωB97M-V on a cluster": 4.6}, "spread_in_decades": 1.4}]}]}, "notes": ["Where two minima follow each other on the path, the saddle between them wasn't located. They can differ in conformation or in bonding.", "CCSD(T) on a cluster gave no energy for the adsorbed complex. That calculation wasn't run.", "ωB97M-V on a cluster gave no energy for the adsorbed complex. That calculation wasn't run."], "states": {"about": "All of these are r²SCAN+rVV10's, unless a key names another method. An atom's number is its place in the cell, and a bonded neighbour is any atom within about 1.3 times the sum of the covalent radii, which at a saddle can be a mere contact. Energies count from the surface before the step, with any arriving gas far away. An imaginary wavenumber is from DFT's curvature along a direction that the optimiser's model gave, so its size is roughly a lower limit. Stiff vibrations are the harmonic ones above 1300 cm⁻¹, of the atoms around the reacting bonds alone. A slab's gap and edges are those of the whole thin slab at its k-points, surface states and underside included, so they aren't the material's own. Where a molecule has no bound empty level, its LUMO is a state of its box. The dipole is the whole cell's, and is positive where its positive end is on top. Bader's charges are from VASP's smooth valence density, in basins that critic2 found, and in tests lay up to 0.23 e from those of our DFT code (about 6% of Si's, and 10% of H's). ", "in_order": [{"state": "the surface before the step", "is": "a minimum", "lengths_Å": {"Si112–N111": 1.69}, "stiff_vibrations_per_cm": [1439, 1441, 3030, 3113, 3119, 3451], "bonded_neighbours_Å": {"N111": "H119 1.02, Si112 1.69, Si81 1.71", "Si112": "F117 1.60, F118 1.60, N111 1.69, C113 1.83"}, "bader_charges_e": {"N111": -2.02, "Si112": 3.11}, "gap_eV": {"r²SCAN+rVV10": 6.02, "HSE06-D3(BJ)": 6.91}, "band_edges_from_the_vacuum_eV": {"r²SCAN+rVV10": {"highest_filled": -7.23, "lowest_empty": -1.21}, "HSE06-D3(BJ)": {"highest_filled": -8.0, "lowest_empty": -1.09}}, "dipole_e_Å": 0.26, "angles_deg": {"Si112–N111–Si81": 131}}, {"state": "the arriving gas", "is": "a molecule of HF", "lengths_Å": {"F120–H121": 0.92}, "stiff_vibrations_per_cm": [4055], "bonded_neighbours_Å": {"F120": "H121 0.92", "H121": "F120 0.92"}, "bader_charges_e": {"F120": -0.77, "H121": 0.77}, "homo_lumo_gap_eV": {"r²SCAN+rVV10": 9.72, "HSE06-D3(BJ)": 10.73}}, {"state": "the adsorbed complex", "is": "a minimum off the path, the lowest that was found with the gas whole, which may lie at another site", "energy_eV": -0.79, "lengths_Å": {"F120–H121": 0.98, "H121–O98": 1.5, "F120–H108": 1.77}, "stiff_vibrations_per_cm": [1435, 1438, 2874, 3030, 3114, 3120, 3451], "bonded_neighbours_Å": {"O98": "H102 0.97, Si74 1.65", "H108": "O105 0.97", "F120": "H121 0.98", "H121": "F120 0.98"}, "bader_charges_e": {"O98": -1.49, "H108": 0.71, "F120": -0.8, "H121": 0.76, "sum over the atoms from the gas": -0.04}, "gap_eV": {"r²SCAN+rVV10": 6.08, "HSE06-D3(BJ)": 7.04}, "dipole_e_Å": -0.19}, {"state": "the path's start", "is": "a minimum", "energy_eV": -0.5, "lengths_Å": {"Si112–F120": 3.48, "N111–H121": 1.58, "F120–H121": 0.99, "Si112–N111": 1.74}}, {"state": "saddle 1", "is": "a saddle", "energy_eV": -0.03, "lengths_Å": {"Si112–F120": 2.44, "N111–H121": 1.05, "F120–H121": 1.65, "Si112–N111": 1.83}, "angles_deg": {"H121–F120–Si112": 62, "N111–Si112–F120": 69, "F120–H121–N111": 132, "Si112–N111–H121": 96}, "stiff_vibrations_per_cm": [1432, 1436, 1540, 2988, 3039, 3124, 3136, 3362], "bonded_neighbours_Å": {"N111": "H119 1.03, H121 1.05, Si81 1.80, Si112 1.83", "Si112": "F118 1.58, F117 1.60, C113 1.82, N111 1.83", "F120": "none", "H121": "N111 1.05"}, "bader_charges_e": {"N111": -1.84, "Si112": 3.09, "F120": -0.81, "H121": 0.58}, "gap_eV": {"r²SCAN+rVV10": 6.22, "HSE06-D3(BJ)": 7.26}, "dipole_e_Å": -0.16}, {"state": "intermediate 1", "is": "a minimum", "energy_eV": -0.49, "lengths_Å": {"Si112–F120": 1.74, "N111–H121": 1.03, "F120–H121": 2.25, "Si112–N111": 1.93}}, {"state": "intermediate 2", "is": "a minimum", "energy_eV": -0.55, "lengths_Å": {"Si112–F120": 1.66, "N111–H121": 1.02, "F120–H121": 2.25, "Si112–N111": 1.96}}, {"state": "saddle 2", "is": "a saddle", "energy_eV": -0.48, "lengths_Å": {"Si112–F120": 1.64, "N111–H121": 1.02, "F120–H121": 2.18, "Si112–N111": 2.09}, "angles_deg": {"H121–F120–Si112": 83, "N111–Si112–F120": 80, "F120–H121–N111": 91, "Si112–N111–H121": 105}, "stiff_vibrations_per_cm": [1448, 1449, 1560, 3033, 3110, 3138, 3385, 3485], "bonded_neighbours_Å": {"N111": "H121 1.02, H119 1.02, Si81 1.76, Si112 2.09", "Si112": "F118 1.61, F120 1.64, F117 1.68, C113 1.84, N111 2.09", "F120": "Si112 1.64", "H121": "N111 1.02"}, "bader_charges_e": {"N111": -1.69, "Si112": 3.13, "F120": -0.86, "H121": 0.47}, "gap_eV": {"r²SCAN+rVV10": 6.32, "HSE06-D3(BJ)": 7.27}, "dipole_e_Å": -0.59}, {"state": "the path's end", "is": "a minimum", "energy_eV": -1.02, "lengths_Å": {"Si112–F120": 1.58, "N111–H121": 1.01, "F120–H121": 2.93, "Si112–N111": 3.31}, "stiff_vibrations_per_cm": [1432, 1440, 1568, 3033, 3112, 3132, 3534, 3623], "bonded_neighbours_Å": {"N111": "H121 1.01, H119 1.01, Si81 1.69", "Si112": "F120 1.58, F118 1.58, F117 1.60, C113 1.82", "F120": "Si112 1.58", "H121": "N111 1.01"}, "bader_charges_e": {"N111": -1.67, "Si112": 3.14, "F120": -0.84, "H121": 0.46}, "gap_eV": {"r²SCAN+rVV10": 5.48, "HSE06-D3(BJ)": 6.38}, "dipole_e_Å": -0.06}, {"state": "the surface after the step", "is": "a minimum", "lengths_Å": {"N111–H121": 1.01}, "stiff_vibrations_per_cm": [1577, 3548, 3638], "bonded_neighbours_Å": {"N111": "H121 1.01, H119 1.01, Si81 1.69", "H121": "N111 1.01"}, "bader_charges_e": {"N111": -1.67, "H121": 0.45}, "gap_eV": {"r²SCAN+rVV10": 5.32, "HSE06-D3(BJ)": 6.21}, "band_edges_from_the_vacuum_eV": {"r²SCAN+rVV10": {"highest_filled": -6.67, "lowest_empty": -1.34}, "HSE06-D3(BJ)": {"highest_filled": -7.47, "lowest_empty": -1.26}}, "dipole_e_Å": 0.17}, {"state": "the leaving gas", "is": "a molecule of SiCH₃F₃", "lengths_Å": {"Si112–F120": 1.58}, "stiff_vibrations_per_cm": [1441, 1442, 3036, 3122, 3125], "bonded_neighbours_Å": {"Si112": "F118 1.58, F120 1.58, F117 1.58, C113 1.82", "F120": "Si112 1.58"}, "bader_charges_e": {"Si112": 3.16, "F120": -0.84}, "homo_lumo_gap_eV": {"r²SCAN+rVV10": 8.92, "HSE06-D3(BJ)": 9.39}}]}, "structures": {"about": "Positions in Å of the reacting groups and the atoms that hold them, with the vacuum along +z. The minima and saddles are r²SCAN+rVV10's. The slab is periodic in its plane, so two bonded atoms may be printed a cell apart.", "the path's start": "Si81 5.14 12.30 12.76; N111 4.85 11.70 14.37; Si112 4.64 12.79 15.71; C113 6.03 13.94 15.97; H114 6.03 14.73 15.21; H115 5.94 14.41 16.95; H116 6.99 13.42 15.91; F117 3.27 13.60 15.51; F118 4.36 11.87 16.97; H119 4.02 11.09 14.33; F120 6.40 9.83 15.22; H121 5.87 10.59 14.86", "saddle 1": "Si81 5.13 12.30 12.68; N111 4.89 11.47 14.26; Si112 5.85 11.93 15.75; C113 7.67 11.98 15.63; H114 7.99 11.81 14.60; H115 8.04 12.95 15.96; H116 8.10 11.19 16.24; F117 5.30 13.42 15.90; F118 5.16 11.18 16.95; H119 3.88 11.46 14.46; F120 6.30 9.62 15.10; H121 5.21 10.47 14.21", "saddle 2": "Si81 5.08 12.34 12.75; N111 4.71 11.77 14.38; Si112 4.54 13.21 15.89; C113 5.09 14.85 15.25; H114 4.76 15.03 14.22; H115 4.64 15.63 15.87; H116 6.18 14.97 15.29; F117 2.96 13.18 15.32; F118 3.99 13.29 17.40; H119 3.80 11.31 14.36; F120 5.91 12.45 16.36; H121 5.40 11.11 14.73", "the path's end": "Si81 5.09 12.32 12.82; N111 4.90 11.75 14.40; Si112 3.95 14.08 16.55; C113 4.87 15.19 15.45; H114 4.18 15.82 14.89; H115 5.52 15.85 16.04; H116 5.49 14.64 14.74; F117 2.73 13.35 15.82; F118 3.28 14.88 17.74; H119 4.07 11.22 14.63; F120 4.82 12.95 17.23; H121 5.70 11.40 14.90"}, "run_times": ["relaxations with the learned potential PET-MAD and D3(BJ) (119 atoms): 254 s on 8 vCPUs (AMD EPYC).", "search for the step's paths with the learned potential PET-MAD and D3(BJ) (121 atoms): 4,295 s on 16 vCPUs (AMD EPYC).", "starts for a second search with the learned potential PET-MAD and D3(BJ) (121 atoms): 542 s on 8 vCPUs (AMD EPYC).", "searches for saddles and their ends with a learned potential, and not DFT (121 atoms): 92 s on one shared H100.", "single points on a second search's paths with the learned potential PET-MAD and D3(BJ) (121 atoms): 391 s on 4 vCPUs (AMD EPYC).", "search for the lowest product with the learned potential PET-MAD and D3(BJ) (121 atoms): 306 s on 16 vCPUs (Intel Xeon).", "first guesses at the step's saddles with the learned potential PET-MAD and D3(BJ) (121 atoms): 593 s on 16 vCPUs (AMD EPYC).", "relaxations with a learned potential, and not DFT (113 atoms): 30 s on one shared H100.", "checks of the proposed structures with the learned potential PET-MAD and D3(BJ) (121 atoms): 59 s on 8 vCPUs (AMD EPYC).", "search for adsorbed complexes with the learned potential PET-MAD and D3(BJ), 2 runs (121 atoms): 446 to 460 s each on 16 vCPUs (AMD EPYC).", "single points of a molecule or a capped cluster in HSE06-D3(BJ), ωB97M-V, r²SCAN+rVV10, in a triple-zeta basis, in PySCF, 7 runs (2 to 15 atoms): 10 to 68 s each on 8 vCPUs (AMD EPYC).", "CCSD(T) of a molecule or a capped cluster in a triple-zeta basis, with MP2 in a quadruple-zeta one, in PySCF, 4 runs (2 to 13 atoms): 10 to 103 s each on 8 vCPUs (AMD EPYC).", "CCSD(T) of a molecule or a capped cluster in a triple-zeta basis, with MP2 in a quadruple-zeta one, in PySCF, 3 runs (15 atoms): 210 to 263 s each on 16 vCPUs (AMD EPYC)."]}